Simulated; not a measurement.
{"formula": "Ca2PbCl6", "space_group": "P-31m", "property": "effective masses", "method": {"name": "r²SCAN+rVV10 without spin–orbit coupling or phonons, as the bare bands' conductivity masses, averaged over each edge's carriers at 300 K", "program": "The DFT code and BoltzTraP2 26.3.1", "known_error": "Without spin–orbit coupling, masses in compounds of Tl, Pb, Bi, Po or At can be far off, and in our tests on two lead chalcogenides were about four times the measured ones or more."}, "notes": ["A carrier's mass is the harmonic mean over directions.", "The distance to the next band is the least at one k-point, among the states within 0.1 eV of the edge.", "Spin–orbit coupling on its heavy atoms can change the masses markedly.", "The remaining notes are on the crystal's structure and ground state.", "Without spin–orbit coupling, the gap in r²SCAN+rVV10 of a halide of Tl or Pb is typically about 10% too narrow.", "With spin–orbit coupling a gap in r²SCAN+rVV10 is usually too narrow, so it needn't be nearer the real one than the gap without."], "structure": {"cell": {"a": 6.997, "c": 6.094}, "sites": [["Ca", "2c", "1/3", "2/3", 0], ["Pb", "1b", 0, 0, 0.5], ["Cl", "6k", 0.3494, 0, 0.2447]], "relaxed_in": "r²SCAN+rVV10", "starting_structure": "a calculated one from the Alexandria database"}, "values": {"electron_mass_mₑ": 1.6, "electron_masses_by_direction_mₑ": {"in the ab plane": 2.0, "along c": 1.1}, "electron_density_of_states_mass_mₑ": 4.1, "effective_density_of_conduction_states_at_300_K_per_cm3": 2.1e+20, "conduction_bottom_at": "A", "distance_to_the_next_conduction_band_eV": 0.0, "hole_mass_mₑ": 0.86, "hole_masses_by_direction_mₑ": {"in the ab plane": 0.84, "along c": 0.9}, "hole_density_of_states_mass_mₑ": 0.81, "effective_density_of_valence_states_at_300_K_per_cm3": 1.8e+19, "valence_top_at": "A", "distance_to_the_next_valence_band_eV": 0.62}, "ground_state": {"method": "r²SCAN+rVV10", "program": "dft", "energy_above_hull_meV_per_atom": 36, "magnetic_order": "none"}, "run_times": {"this_property": ["r²SCAN+rVV10 single point with band energies (9 atoms, 4×4×4 k-mesh, bands at 37 k-points): 7 s on 4 vCPUs (AMD EPYC).", "r²SCAN+rVV10 single point with band energies, 5 runs (9 atoms, 4×4×4 k-mesh): from 5 s (bands at 76 k-points) to 9 s (bands at 320 k-points) on 16 vCPUs (AMD EPYC), summing to 33 s.", "BoltzTraP2, band interpolation and Boltzmann transport (9 atoms, 4 bands, 557 irreducible k-points): 27 s on 4 vCPUs (AMD EPYC).", "Together these used 11 vCPU-minutes."]}}